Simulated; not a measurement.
{"formula": "Y2Ir5InSi2", "space_group": "P4/mbm", "property": "plasma frequency and Fermi velocity", "method": {"name": "r²SCAN", "program": "The DFT code and BoltzTraP2 26.3.1", "known_error": "In our tests on 28 metals, its plasma frequencies missed the measured ones by 13% in the median and were mostly too high, most of all in the magnets Fe and FeSn, at 1.7 and 2.6 times the measured."}, "notes": ["BoltzTraP2 interpolated the bands from 1098 irreducible k-points. The sums over the Fermi surface are at 300 K, without spin–orbit coupling. The plasma frequency is Drude's, unscreened. All electrons are taken to have one mean free path λ, which isn't calculated. Correlations that make electrons heavier are left out."], "caution": "Some of these results are doubtful; see the notes after them.", "structure": {"cell": {"a": 9.736, "c": 3.536}, "sites": [["Y", "4g", 0.1762, 0.6762, 0], ["Ir", "2c", 0, 0.5, 0.5], ["Ir", "8j", 0.0687, 0.2181, 0.5], ["In", "2a", 0, 0, 0], ["Si", "4g", 0.378, 0.878, 0]], "relaxed_in": "r²SCAN", "starting_structure": "a calculated one from the Alexandria database"}, "values": {"plasma_frequency_eV": 3.88, "rms_fermi_velocity_1e5_m_per_s": 5.65, "resistivity_times_mean_free_path_1e-16_ohm_m2": 20.0, "lowest_plasma_frequency_eV": 1.77, "highest_plasma_frequency_eV": 6.23, "resistivity_times_mean_free_path_along_best_axis_1e-16_ohm_m2": 8.15, "resistivity_times_mean_free_path_along_worst_axis_1e-16_ohm_m2": 72.9}, "ground_state": {"method": "r²SCAN", "program": "dft", "energy_above_hull_meV_per_atom": 52, "magnetic_order": "none"}, "notes_on_the_results": {"notes": ["The plasma frequency is 1.77 eV in the ab plane and 6.23 along c, with a root mean square of 3.88. On their own k-mesh, these sums have 0.30 states per eV and atom at the Fermi level.", "The resistivity times λ is 72.9 × 10⁻¹⁶ Ω m² in the ab plane and 8.15 along c, with a harmonic mean of 20.0.", "Its free electrons move almost only along one direction. Such a metal often opens a gap by a Peierls distortion, which needs a larger cell or less symmetry than the relaxation allows."]}, "run_times": {"this_property": ["r²SCAN single point with band energies, 10 runs (20 atoms, 126 k-points): from 10 s (bands at 78 k-points) to 94 s (bands at 549 k-points) on 16 vCPUs, summing to 9.6 min.", "BoltzTraP2, band interpolation and Boltzmann transport, 5 runs (20 atoms, 11 bands): from 3 s (36 irreducible k-points) to 9 s (1,098 irreducible k-points) on 4 vCPUs (AMD EPYC), summing to 22 s.", "Together these used 2.6 vCPU-hours."]}}